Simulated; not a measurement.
{"formula": "CoPdO3", "space_group": "R-3", "property": "refractive index and optical absorption", "method": {"name": "r²SCAN+U by independent particles, moved to HSE06's gap, without excitons, local fields, phonons or spin–orbit coupling", "program": "dft", "known_error": "We have no test on magnets, and in our tests on 54 other crystals with direct gaps over 1.2 eV, it missed the refractive index measured below the gap by 3% on average."}, "notes": ["In a magnet one shift for all transitions is crude, and those within an ion's own shell, which colour many such crystals, are missing.", "The onsets share the error of HSE06's gap. In our tests on 44 magnetic insulators of 3d metals, HSE06 missed the measured gap, mostly an edge of absorption, by 0.7 eV on average, and was usually too wide.", "The remaining notes are on the crystal's structure and ground state.", "In our tests on oxides, the gap in r²SCAN with a U missed measured ones by 0.5 eV on average, and was about as often too wide as too narrow.", "r²SCAN+U can choose the wrong magnetic order, or give one to a crystal that really has none."], "values": {"refractive_index_at_long_wavelengths": 3.02, "electronic_permittivity": 9.11, "refractive_index_at_589_nm": 3.64, "refractive_index_at_589_nm_by_polarisation": {"across c": 3.68, "along c": 3.56}, "birefringence_at_long_wavelengths": 0.063, "birefringence_at_589_nm": 0.123, "abbe_number": null, "onset_of_direct_absorption_at_1_per_μm_eV": 2.29, "onset_above_band_gap_eV": 0.01, "onset_of_direct_absorption_at_10_per_μm_eV": 2.46, "direct_absorption_at_589_nm_per_μm": 0, "efficiency_of_an_ideal_solar_cell_0.5_μm_thick_by_direct_absorption_percent": 16.6}, "structure": {"cell": {"a": 5.141, "c": 13.786}, "sites": [["Co", "6c", 0, 0, 0.1395], ["Pd", "6c", 0, 0, 0.3418], ["O", "18f", 0.0103, 0.3106, 0.2514]], "relaxed_in": "r²SCAN+U (U = 2.3 eV on Co)", "starting_structure": "a calculated one from the Open Quantum Materials Database"}, "ground_state": {"method": "r²SCAN+U", "program": "dft", "energy_above_hull_meV_per_atom": 48, "magnetic_order": "antiferromagnetic"}, "notes_on_the_results": {"notes": ["Every transition is moved up by 0.92 eV, which makes the least direct gap 2.29 eV, as in HSE06. That is also its band gap, to within 0.02 eV.", "The transition across r²SCAN+U's least direct gap is weak: its Kane energy 2|p|²/m is 0.08 eV, as a mean over polarisations (0.12 across c and 0.00 along c). No transition at that point up to 3.0 eV higher has a mean Kane energy of 1 eV.", "The polarisations' onsets lie close together: their spread, from where one reaches 1 per μm to where all do, is 0.03 eV.", "Up to 9 eV, the mean ε₂, smoothed by 0.1 eV, has a peak of 15 at 3.2 eV.", "The mean index rises by 0.8751 from 656 to 486 nm, for an Abbe number of 3.0, which doesn't count, since the crystal absorbs at or near those wavelengths.", "Sunlight (AM1.5G) offers 9.3 mA/cm² above the band gap of 2.28 eV, of which a film 500 nm thick on a mirror, with no reflection at its front, absorbs 9.1. With only the radiative loss of a perfect absorber with that gap, a film's efficiency would be 16.6%."]}, "run_times": {"this_property": ["HSE06 single point with band energies (20 atoms, 32 k-points, bands at 3 k-points, spin-polarised): 53 s on 16 vCPUs (AMD EPYC).", "r²SCAN+U single point with independent-particle optics (20 atoms, 256 k-points, 197 bands, k·p interpolation between the k-points, spin-polarised): 85 s on 16 vCPUs (AMD EPYC).", "r²SCAN+U single point with independent-particle optics (20 atoms, 256 k-points, 1 k-point for the optics, 65 empty bands, spin-polarised): 29 s on 16 vCPUs (AMD EPYC).", "Together these used 45 vCPU-minutes."]}}